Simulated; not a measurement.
{"formula": "Cu3ZnCr8Se16", "space_group": "R3m", "property": "Bader charges", "method": {"name": "r²SCAN, with Bader's analysis of the density", "program": "our DFT code", "known_error": "In our tests on over 100 crystals, our DFT code's and VASP's mean charges of an element differed by 0.01 e in the median, and by about 0.3 e at most, in perchlorates, where our DFT code's match a calculation with all the electrons."}, "notes": ["Sites are numbered by element in the order of the structure's list, and are given only where an element's atoms differ by 0.05 e or more.", "A Bader charge is not an oxidation state: in a salt it's usually smaller, and in an alloy it also counts how the atoms share the space.", "Our own script averages the atoms' charges, and gives any maximum of the density on a bond between two like atoms of a non-metal or metalloid to those atoms.", "Electrons between the atoms, as in an electride, count as an atom's unless the density has a maximum there.", "The remaining notes are on the crystal's structure and ground state.", "Without a U, r²SCAN can turn an insulating sulfide or selenide with moments into a metal, as r²SCAN did GaV₄S₈ in our tests, though most such metals had no gap in HSE06 either.", "r²SCAN can give a metal moments that are too large, or that the real one lacks, and can choose the wrong order."], "structure": {"cell": {"a": 7.37, "c": 36.041}, "sites": [["Cu", "3a", 0, 0, 0], ["Cu", "3a", 0, 0, 0.1249], ["Cu", "3a", 0, 0, 0.5], ["Zn", "3a", 0, 0, 0.6249], ["Cr", "3a", 0, 0, 0.3134], ["Cr", "3a", 0, 0, 0.8121], ["Cr", "9b", 0.1654, 0.8346, 0.8949], ["Cr", "9b", 0.1657, 0.8343, 0.3964], ["Se", "3a", 0, 0, 0.1907], ["Se", "3a", 0, 0, 0.4341], ["Se", "3a", 0, 0, 0.6924], ["Se", "3a", 0, 0, 0.9336], ["Se", "9b", 0.1542, 0.8458, 0.269], ["Se", "9b", 0.1574, 0.8426, 0.7696], ["Se", "9b", 0.1762, 0.8238, 0.0223], ["Se", "9b", 0.1763, 0.8237, 0.5215]], "relaxed_in": "r²SCAN", "starting_structure": "a calculated one from the Materials Project"}, "values": {"mean_charges_e": {"Cu": 0.5, "Zn": 0.83, "Cr": 1.25, "Se": -0.77}, "charges_of_unlike_sites_e": {"Se1": -0.75, "Se2": -0.76, "Se3": -0.8, "Se4": -0.77, "Se5": -0.81, "Se6": -0.75, "Se7": -0.76, "Se8": -0.76}, "mean_basin_volumes_Å3": {"Cu": 14.9, "Zn": 14.6, "Cr": 10.6, "Se": 26.3}}, "ground_state": {"method": "r²SCAN", "program": "our DFT code", "energy_above_hull_meV_per_atom": 3, "magnetic_order": "ferromagnetic"}, "notes_on_the_results": {"notes": ["The remaining notes are on the crystal's structure and ground state.", "The ground state's Fermi level lies about 0.5 eV below a gap of about 0.5 eV, with 3 holes between them for every 28 atoms."]}, "run_times": {"this_property": ["Our DFT code, r²SCAN single point with Bader charges (28 atoms, 196 k-points, spin-polarised): 5.1 min on 16 vCPUs (Intel Xeon)."]}}